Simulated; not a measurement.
{"formula": "Zr2Zn16Al", "space_group": "R3m", "property": "optical response and colour of a metal", "method": {"name": "r²SCAN", "program": "dft", "known_error": "In our tests on 21 metals, its reflectance near 633 nm missed the measured one by 4 percentage points in the median, but by 19 to 28 in copper, TiN and AuAl₂, and in an earlier test by 38 in VN."}, "notes": ["The spectrum is that of independent particles, without local fields or spin–orbit coupling. The free electrons' damping isn't calculated, but taken as 0.1 eV. The transitions between bands are smeared by 0.1 eV, and their lifetimes, which would smooth peaks and dips, are left out.", "A reflectance is a flat surface's at normal incidence, and the colour is that of its mirror reflection in daylight. They and ε are means over polarisations. The film is free-standing and has that mean ε, and the sunlight is AM1.5G. The sphere is far smaller than the wavelength, and a value for a range is a mean over photon energy.", "The lowest plasmon is taken as the first energy at which ε₁ rises through zero with an ε₂ under 2, or under 5 if that zero is sharp. The strongest peak of energy loss can lie far higher. Over 8 eV ε₁ often grazes zero, so the plasmon can be many eV wide, and another zero could have counted. Its energy hasn't been tested against measurement."], "structure": {"cell": {"a": 8.735, "c": 12.756}, "sites": [["Zr", "3a", 0, 0, 0], ["Zr", "3a", 0, 0, 0.3299], ["Zn", "3a", 0, 0, 0.5627], ["Zn", "9b", 0.1599, 0.8401, 0.1514], ["Zn", "9b", 0.1649, 0.8351, 0.499], ["Zn", "9b", 0.1723, 0.8277, 0.8476], ["Zn", "18c", 0, 0.3048, 0.6658], ["Al", "3a", 0, 0, 0.7649]], "relaxed_in": "r²SCAN", "starting_structure": "a calculated one from the Alexandria database"}, "values": {"unscreened_plasma_energy_of_free_electrons_eV": 3.84, "least_unscreened_plasma_energy_over_polarisations_eV": 3.66, "polarisation_of_plasmon_and_onset": "along c", "lowest_plasmon_eV": 13.35, "interband_onset_eV": null, "reflectance_percent": {"450 nm": 57, "550 nm": 56, "633 nm": 57, "650 nm": 57}, "permittivity_at_633_nm": {"ε1": 6.6, "ε2": 29}, "interband_ε2": {"0.5 eV": 47, "0.75 eV": 45, "1 eV": 31, "1.25 eV": 28, "1.5 eV": 29, "2 eV": 29, "3 eV": 32, "5 eV": 6.6}, "colour_CIELAB": {"L*": 80, "a*": 2, "b*": -1, "C*": 2}, "sunlight_absorbed_by_an_opaque_piece_percent": 41, "daylight_through_a_10_nm_film_percent": 15, "width_of_hyperbolic_range_eV": 0.0, "absorption_of_a_small_sphere_in_water_um2_per_um3": {"400 to 700 nm": 8.3, "700 to 1350 nm": 4.1}, "mean_interband_ε2_from_800_to_2500_nm": 35}, "ground_state": {"method": "r²SCAN", "program": "dft", "energy_above_hull_meV_per_atom": 22, "magnetic_order": "none"}, "notes_on_the_results": {"notes": ["The free electrons' plasma energy is 3.84 eV (3.7 across c and 4.2 along c). The plasmon is given for light polarised along c, where the crystal conducts best. That polarisation's ε₁ first rises through zero at 0.99 eV, but with an ε₂ of 27 that is too damped to count as a plasmon. The lowest zero that is sharp, or has little loss, is the plasmon at 13.35 eV.", "Up to 8 eV, the mean ε₂ of the transitions between bands has a local peak of 32 at 3.0 eV. For light polarised along c, the ε₂ of the transitions between bands is already over 1 at 0.3 eV, the lowest energy that is looked at, so no onset is given. A clear window, in which it stays under 1 just above the plasmon, is looked for only where the plasmon lies under 5 eV.", "The absorption of a small sphere of it in water has no strong, clear peak between 0.5 and 5 eV, but rises to 42 μm² per μm³ by 5 eV. The sphere's plasmon needs ε₁ near −3.5 and a small ε₂."]}, "run_times": {"this_property": ["r²SCAN single point with independent-particle optics (19 atoms, 200 k-points, 207 bands, k·p interpolation between the k-points): 4.6 min on 4 vCPUs (Intel Xeon)."]}}